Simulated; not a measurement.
{"formula": "SbS", "space_group": "P-3m1", "property": "Seebeck coefficient against doping and temperature", "of": {"carriers": "electrons"}, "method": {"name": "Boltzmann equation at a constant relaxation time, on r²SCAN's bands with spin–orbit coupling and without rVV10", "program": "The DFT code and BoltzTraP2 26.3.1", "known_error": "In our tests on six undoped semimetals at 300 K, it had the wrong sign in four, and missed the measured coefficients by 9 to 177 μV/K. In later tests with the DFT code on ScAs and WSi₂, whose bands overlap by over 1 eV, it had the right signs, and missed their small coefficients by up to 7 μV/K. In our tests on 18 doped crystals with gaps under 1 eV in r²SCAN, it missed 76 measured coefficients by 24 μV/K in the median, and nine in ten by under 100. Our checks add no k-points between the lines that a note describes, so a value can occasionally be off by several times what they show, above all where many bands cross near an edge, as in a supercell."}, "notes": ["The undoped values hang on the gap, and the coefficient above all on the assumption that electrons and holes have the same relaxation time.", "Each mass is that of one parabolic band with as many electrons and the same conductivity or Seebeck coefficient. Those are of the electrons alone, and count the undoped crystal's own among them.", "While one sign of carrier conducts, the coefficient depends on how the relaxation time changes with energy, and not on its length. The second set of values has scattering in proportion to the density of states, which in doped crystals missed measurements by more, nearly always falling short, and sometimes had the wrong sign.", "Doping only moves the Fermi level in the static crystal's bands, which is crude at 10²¹ per cm³. Phonon drag and polarons are left out, and whether the crystal can be so doped or so heated isn't calculated."], "caution": "Some of these results are doubtful; see the notes after them.", "values": {"net_doping_per_cm3": [1e+18, 1e+19, 1e+20, 1e+21], "seebeck_coefficient_microvolt_per_K": {"300 K": [-57, -65, -25, -42], "600 K": [-30, -32, -36, -71], "900 K": [-24, -26, -43, -94]}, "seebeck_coefficient_with_scattering_by_density_of_states_microvolt_per_K": {"300 K": [-114, -113, -30, 12], "600 K": [-76, -74, -41, 11], "900 K": [-54, -53, -37, 15]}, "seebeck_coefficient_by_axis_microvolt_per_K": {"a": {"300 K": [-58, -65, -25, -33], "600 K": [-30, -32, -35, -62], "900 K": [-22, -24, -41, -87]}, "c": {"300 K": [44, 29, -65, -139], "600 K": [2, -7, -104, null], "900 K": [-115, -123, -196, null]}}, "conductivity_over_relaxation_time_1e18_per_ohm_m_s": {"300 K": [6.0, 6.4, 12, 30], "600 K": [8.9, 9.0, 11, 32], "900 K": [11, 11, 12, 32]}, "conductivity_over_relaxation_time_by_axis_1e18_per_ohm_m_s": {"a": {"300 K": [8.9, 9.5, 18, 41], "600 K": [13, 13, 16, 43], "900 K": [16, 16, 17, 44]}, "c": {"300 K": [0.15, 0.15, 0.21, 7.9], "600 K": [0.27, 0.27, 0.33, null], "900 K": [0.48, 0.49, 0.62, null]}}, "undoped_seebeck_coefficient_microvolt_per_K": {"300 K": -56, "600 K": -29, "900 K": -23}, "undoped_seebeck_coefficient_with_scattering_by_density_of_states_microvolt_per_K": {"300 K": -114, "600 K": -76, "900 K": -54}, "undoped_seebeck_coefficient_by_axis_microvolt_per_K": {"a": {"300 K": -57, "600 K": -30, "900 K": -22}, "c": {"300 K": 46, "600 K": 3, "900 K": -114}}, "undoped_conductivity_over_relaxation_time_1e18_per_ohm_m_s": {"300 K": 5.9, "600 K": 8.9, "900 K": 11}, "undoped_conductivity_over_relaxation_time_by_axis_1e18_per_ohm_m_s": {"a": {"300 K": 8.8, "600 K": 13, "900 K": 16}, "c": {"300 K": 0.15, "600 K": 0.27, "900 K": 0.48}}, "undoped_carriers_of_each_sign_per_cm3": {"300 K": 2.5e+19, "600 K": 5.8e+19, "900 K": 9.8e+19}, "fermi_level_above_the_conduction_band_bottom_eV": {"300 K": [0.0, 0.01, 0.08, 0.45], "600 K": [0.02, 0.03, 0.09, 0.44], "900 K": [0.03, 0.04, 0.09, 0.41]}, "conductivity_mass_in_electron_masses": {"300 K": [0.16, 0.16, 0.24, 0.95], "600 K": [0.26, 0.26, 0.33, 0.89], "900 K": [0.37, 0.38, 0.44, 0.88]}, "seebeck_mass_in_electron_masses": {"300 K": [0.56, 0.54, 0.21, 1.4], "600 K": [0.35, 0.34, 0.27, 1.2], "900 K": [0.35, 0.35, 0.34, 1.1]}, "highest_power_factor_over_relaxation_time_1e10_W_per_m_K2_s": {"300 K": 5.4, "600 K": 16, "900 K": 29}, "doping_at_that_power_factor_per_cm3": {"300 K": 1e+21, "600 K": 1e+21, "900 K": 1e+21}, "seebeck_coefficient_at_that_power_factor_microvolt_per_K": {"300 K": -42, "600 K": -71, "900 K": -94}, "gap_of_these_bands_eV": 0.02}, "structure": {"cell": {"a": 3.955, "c": 22.839}, "sites": [["Sb", "2c", 0, 0, 0.1216], ["Sb", "2d", "1/3", "2/3", 0.2769], ["Sb", "2d", "1/3", "2/3", 0.5365], ["S", "2c", 0, 0, 0.3389], ["S", "2d", "1/3", "2/3", 0.0609], ["S", "2d", "1/3", "2/3", 0.8001]], "relaxed_in": "r²SCAN+rVV10", "starting_structure": "a guess, made by putting other elements into another crystal's structure, and relaxing or resizing it with learned potentials"}, "ground_state": {"method": "r²SCAN+rVV10", "program": "dft", "energy_above_hull_meV_per_atom": 79, "magnetic_order": "none"}, "notes_on_the_results": {"notes": ["The undoped crystal's own electrons and holes change the coefficient by 10 μV/K or more up to 10¹⁹ per cm³ at 300 K, up to 10²⁰ at 600 K and up to 10²⁰ at 900 K, and the second set's often at heavier doping and lower temperature too. Those values hang on the gap, and on giving electrons and holes the same relaxation time. r²SCAN usually makes a gap too narrow. HSE06 gives these bands a gap of 0.05 eV.", "The bands have a gap of 0.02 eV, against an overlap of 0.09 eV without spin–orbit coupling. A narrow gap or an overlap can change much with the method, and these results with it.", "The sums count the calculated bands' states within 1.2 eV of the band edges, with BoltzTraP2's limit on the Fermi function's argument (fd._FD_XMAX) set to 60. For the second set, our script finds the mean squared velocity at each energy in bins of 0.005 meV, on up to eight randomly shifted k-meshes.", "BoltzTraP2 interpolated the bands from 576 k-points that symmetry leaves distinct, and misses further points near the edges by about 1 meV. The crystal's lattice planes lie up to 22.8 Å apart, so each k-point near a band edge was put on a line of 16 across the zone, at right angles to those planes. As a check, the sums were repeated with lines of half as many, and with a Fourier series that is smoother from one line to the next, and on a coarser mesh of the interpolated bands, each time with other random shifts. That changes the given tables of Seebeck coefficients and conductivities by 5% or less, with a coefficient's size taken as at least 86 μV/K and at most 500. Any that it changes by over 5%, or doesn't give, is null, as is an axis's coefficient wherever its conductivity is. So is any mass or power factor that rests on one, or itself changes by over 10%, or whose best doping isn't settled.", "If the real crystal has a gap, even HSE06 may leave it too narrow or closed, since the structure was relaxed without one, which can move the bonds that set it.", "The values without an axis are for grains of all orientations side by side. It can conduct under 5% as well along c as it does at best, so the coefficient there is of little use, and a few carriers of the other sign can set it.", "The highest power factor is sought among the dopings of 10¹⁷ to 10²¹ per cm³ that give the coefficient the carriers' own sign, and leave the Fermi level within 0.5 eV of the gap. At 300, 600 and 900 K it is still rising at one of those limits. At 300, 600 and 900 K its coefficient is under 100 μV/K in size, so the carriers' own conduction of heat would leave a poor thermoelectric.", "The remaining notes are on the crystal's structure and ground state.", "The crystal's relaxation moved far from the starting structure.", "Another structure of this formula, one built by analogy with a form of AsS, in space group C2/c, made of separate Sb₄S₄ molecules, lies 52 meV per atom below the crystal.", "The ground state's bands, in r²SCAN+rVV10, touch or overlap only slightly, and that functional can close a real gap."]}, "run_times": {"this_property": ["r²SCAN single point (12 atoms, 36 k-points): 7 s on 4 vCPUs (AMD EPYC).", "r²SCAN single point (12 atoms, 441 k-points): 8 s on 16 vCPUs (AMD EPYC).", "r²SCAN single point with band energies, 2 runs (12 atoms, 200 k-points): 13 s (bands at 121 k-points) and 18 s (bands at 309 k-points) on 16 vCPUs (AMD EPYC).", "r²SCAN single point with band energies, 2 runs (12 atoms, 200 k-points, bands at 19 k-points): 15 to 16 s each on 4 vCPUs (AMD EPYC).", "r²SCAN+SOC single point with band energies, 6 runs (12 atoms, 225 k-points): from 24 s (bands at 28 k-points) to 2.0 min (bands at 170 k-points) on 16 vCPUs, summing to 5.8 min.", "BoltzTraP2, band interpolation and Boltzmann transport, 4 runs (12 atoms, 10 bands): from 45 s to 71 s (both of those: 576 irreducible k-points) on 4 vCPUs (Intel Xeon), summing to 3.7 min.", "Together these used 2.0 vCPU-hours."]}}